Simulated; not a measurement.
{"formula": "Ba2HOAt", "space_group": "C2/m", "property": "lattice thermal conductivity", "of": {"temperature_K": 600}, "method": {"name": "the phonons' Boltzmann equation with three-phonon, four-phonon and isotope scattering, and wave-like tunnelling between branches, on forces from r²SCAN+rVV10", "program": "The DFT code, phono3py 4.13 and FourPhonon 1.3, with our own scripts for the force constants"}, "notes": ["The crystal is taken as perfectly ordered, and any mixing of its elements on one kind of site, as in a solid solution, would usually lower the conductivity, and greatly if their masses differ widely.", "The conductivity is a mean over directions, for the perfect lattice as it is at 0 K, whether or not that survives to this temperature.", "The force constants were fitted to the forces in 142 randomly displaced supercells, with Born charges found by perturbation theory with r²SCAN.", "The strongest bonds set the cubic forces' share, which says little of a loosely held atom.", "The carriers' medians are weighted by the heat that each mode carries, and that of the free path needn't be the product of the other two. These medians follow whichever modes still carry the heat, so more scattering can raise them.", "The carriers' speed along a direction is only its part that way, and the figures that name no direction are of the mean.", "Branches are counted from the lowest at each wavevector.", "The phonons' mesh has 1,050 wavevectors, and a listed mode's share of the heat is that of all its equivalent wavevectors together. The modes nearest Γ also stand for the longer waves that the mesh misses, so their shares, and those of the lowest frequencies, depend on the mesh. The four-phonon rates are sampled at random, so the lifetime and share of a mode that is scattered mostly that way can be far off.", "Tunnelling between branches is in the conductivity, and is left out of the shares of the heat and of the medians.", "Hydrogen's zero-point motion is large, and its effect on the force constants is left out. In our test, r²SCAN gave LiH 1.5 times its measured conductivity, and NaH 3 times a pressed pellet's.", "An element's sites are numbered in the order in which the structure lists them.", "At is taken as one isotope, and the defects that radioactive decay leaves in a real crystal, which lower its conductivity, are left out.", "Wavevectors q are in the reciprocal axes of the conventional cell.", "The vibrations are calculated without spin–orbit coupling, which can shift them with such heavy atoms.", "The remaining notes are on the crystal's structure and ground state.", "Nearly all the compounds of At from which the hull is built are copies of like elements' compounds, so a missing competing phase is likelier than usual.", "Spin–orbit coupling, left out unless a result names it, is strong in At. In our r²SCAN tests it raised four astatides' formation energies by 0.2 eV per At atom, lowered KAtF₄'s by as much, and narrowed the astatides' gaps by up to 0.9 eV.", "The gap in r²SCAN+rVV10 is typically 20 to 30% too narrow, by our tests.", "With spin–orbit coupling a gap in r²SCAN+rVV10 is usually too narrow, so it needn't be nearer the real one than the gap without."], "caution": "Some of these results are doubtful; see the notes after them.", "structure": {"cell": {"a": 14.202, "b": 4.369, "c": 10.648, "beta": 118.87}, "sites": [["Ba", "4i", 0.0378, 0, 0.3017], ["Ba", "4i", 0.3514, 0, 0.9447], ["O", "4i", 0.4672, 0, 0.8248], ["H", "4i", 0.1511, 0, 0.9292], ["At", "4i", 0.3297, 0, 0.3625]], "relaxed_in": "r²SCAN+rVV10", "starting_structure": "a guess, made by putting other elements into another crystal's structure, with its cell estimated from like compounds, by learned potentials and a fit to DFT's volumes"}, "values": {"conductivity_W_per_m_K": 0.72, "conductivity_by_axis_W_per_m_K": {"a": 0.54, "b": 1.1, "c": 0.51}, "principal_conductivities_W_per_m_K": [0.51, 0.56, 1.1], "isotopically_pure_conductivity_W_per_m_K": 0.72, "conductivity_in_100_nm_grains_W_per_m_K": 0.65, "conductivity_by_axis_within_one_100_nm_grain_W_per_m_K": {"a": 0.49, "b": 1.0, "c": 0.45}, "frequency_below_which_heat_is_carried_in_100_nm_grains_cm-1": {"50%": 44, "90%": 342}, "percent_of_heat_by_the_lowest_three_branches_in_100_nm_grains": 45, "lattice_thermal_diffusivity_mm2_per_s": 0.54, "isochoric_heat_capacity_MJ_per_m3_K": 1.34, "heat_carriers": {"median_free_path_nm": 3.7, "median_speed_km_per_s": 1.4, "median_lifetime_ps": 3.5, "percent_of_heat_capacity_that_carries_half_the_heat": 4.1}, "heat_carriers_along_the_best_direction": {"median_speed_km_per_s": 1.2, "median_lifetime_ps": 2.5, "percent_of_heat_capacity_that_carries_half_the_heat": 5.0}, "heat_carriers_along_the_worst_direction": {"median_speed_km_per_s": 1.1, "median_lifetime_ps": 4.9, "percent_of_heat_capacity_that_carries_half_the_heat": 0.66}, "frequency_below_which_heat_is_carried_cm-1": {"50%": 39, "90%": 332}, "percent_of_heat_by_frequency_cm-1": {"0 to 50": 60, "50 to 100": 17, "100 to 150": 4, "150 to 200": 0, "200 to 250": 1, "250 to 300": 4, "300 to 350": 4, "350 to 400": 3, "over 400": 5}, "percent_of_heat_by_branch": {"1": 18, "2": 16, "3": 16, "4": 6, "5": 4, "6": 2, "7 to 30": 37}, "modes_that_carry_the_most_heat": [{"branch": 1, "at": "q = (0, 0, 1/7)", "equivalent_wavevectors": 2, "frequency_cm-1": 7, "speed_km_per_s": 1.4, "lifetime_ps": 100, "percent_of_heat": 1.8}, {"branch": 3, "at": "q = (0, 1/15, 0)", "equivalent_wavevectors": 2, "frequency_cm-1": 16, "speed_km_per_s": 3.0, "lifetime_ps": 20, "percent_of_heat": 1.7}, {"branch": 3, "at": "q = (0, 0, 1/7)", "equivalent_wavevectors": 2, "frequency_cm-1": 14, "speed_km_per_s": 2.8, "lifetime_ps": 20, "percent_of_heat": 1.3}, {"branch": 2, "at": "q = (0, 1/15, 1/7)", "equivalent_wavevectors": 4, "frequency_cm-1": 12, "speed_km_per_s": 1.6, "lifetime_ps": 33, "percent_of_heat": 1.2}, {"branch": 1, "at": "q = (0, 1/15, 1/7)", "equivalent_wavevectors": 4, "frequency_cm-1": 9, "speed_km_per_s": 1.3, "lifetime_ps": 49, "percent_of_heat": 1.2}, {"branch": 3, "at": "q = (1/5, 0, 0)", "equivalent_wavevectors": 2, "frequency_cm-1": 16, "speed_km_per_s": 2.9, "lifetime_ps": 16, "percent_of_heat": 1.2}, {"branch": 3, "at": "q = (1/5, 0, −1/7)", "equivalent_wavevectors": 2, "frequency_cm-1": 14, "speed_km_per_s": 2.7, "lifetime_ps": 18, "percent_of_heat": 1.1}, {"branch": 1, "at": "q = (0, 1/15, 0)", "equivalent_wavevectors": 2, "frequency_cm-1": 7, "speed_km_per_s": 1.3, "lifetime_ps": 66, "percent_of_heat": 1.0}], "heat_capacity_weighted_anharmonic_linewidth_percent_of_frequency": 6.1, "cubic_forces_at_classical_thermal_displacements_percent_of_harmonic": 28, "four_phonon_percent_of_heat_carrying_phonons_scattering": 21, "tunnelling_percent_of_conductivity": 18}, "ground_state": {"method": "r²SCAN+rVV10", "program": "dft", "energy_above_hull_meV_per_atom": 0, "magnetic_order": "none"}, "notes_on_the_results": {"notes": ["The direction of the lowest principal value lies 13° from c.", "The conductivity would be 29% higher without four-phonon scattering, and 3% lower in the relaxation-time approximation.", "Our own correction for the longest sound waves, which phono3py's mesh samples poorly, gives 7% of the conductivity.", "The grains' walls are taken to scatter every phonon. The conductivity in grains includes 0.13 W/(m K) of tunnelling, which was calculated again with the walls' scattering added to the modes' widths. The values by axis within one grain include tunnelling.", "Tunnelling isn't calculated again for the mean values without four-phonon scattering and with one isotope of each element, but is held at 0.13 W/(m K).", "By the fitted force constants, the lowest optical mode at Γ is 31 cm⁻¹, with 66% of its kinetic energy on At and 33% on Ba (24% on Ba1); and the lowest mode of the waves that double the cell, at q = (0, 0, 1/2), is 22 cm⁻¹, moving the atoms mostly along a, with 67% of its kinetic energy on Ba (35% on Ba2 and 32% on Ba1) and 29% on At. Under 40 cm⁻¹ the fit can be off by tens of cm⁻¹, and can hide a weak instability. A mode can be low because its atoms are heavy, so these shares needn't show which atom is held most loosely.", "At 600 K its phonons are strongly damped. Heat then also shifts their frequencies, which is left out, and can change the value by a third or more.", "A separate calculation of its harmonic spectrum, by frozen waves, found no imaginary mode at its own wavevectors."], "on_the_method": {"known_error": "In our test of r²SCAN near 300 K on 7 crystals with such strongly damped phonons, it was typically a factor of 1.4 from the measured value, and mostly too low. None of those was a metal or a magnet, or held hydrogen."}}, "run_times": {"this_property": ["Drawing of randomly displaced supercells: 1 s on 4 vCPUs (AMD EPYC).", "r²SCAN+rVV10 single point, 118 runs: from 23 s (40 atoms, 4 k-points) to 3.5 min (50 atoms, 4 k-points) on 16 vCPUs, summing to 2.4 h.", "r²SCAN+rVV10 single point, 28 runs: from 2.1 min (30 atoms, 4 k-points) to 5.4 min (50 atoms, 2 k-points) on 4 vCPUs (Intel Xeon), summing to 93 min.", "r²SCAN DFPT permittivity and Born charges with their ground state (10 atoms, 36 k-points, 48-point k-mesh for the field's response in a reduced basis, 240-point k-mesh for the sum of the electric susceptibility): 2.0 min on 16 vCPUs (Intel Xeon).", "phono3py and FourPhonon, phonon Boltzmann transport with three-phonon scattering and randomly sampled four-phonon processes, after a fit of force constants to given forces (10 atoms, 1,050 three-phonon q-points): 7.1 min on 16 vCPUs (AMD EPYC).", "Together these used 46 vCPU-hours."]}}